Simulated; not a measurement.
{"formula": "MgRh5In4", "space_group": "P4/mmm", "property": "relaxed structure and formation energy", "method": {"name": "r²SCAN", "program": "dft", "known_error": "On alloys and other crystals with few anions or none in our tests, it missed measured formation enthalpies by 0.05 eV per atom and volumes by 1.5% on average. Its competing phases and elements may have used any of our builds. Put on one zero, their energies agreed within 0.13 meV per atom in nine of ten, but about one magnetic run in fifty ended in another state."}, "notes": ["A learned potential took the relaxation's first steps, and DFT finished it. No distortion of lower symmetry was looked for, except any that an order of spins or orbitals brings, so the crystal may be unstable against one.", "The hull is built from a list of measured and predicted phases of these elements, in the same method. Most of those were relaxed by a learned potential and then loosely by DFT, which in a few left the potential's cell as it was.", "In our tests the cohesive energies of 22 transition metals missed by 0.4 eV per atom on average, and a compound carries its elements' errors in proportion.", "The states at the Fermi level are averaged over about 0.1 eV.", "A label such as Rh1 counts that element's sites, in the structure's order.", "The formation energy is relative to hcp Mg, fcc Rh and tetragonal In.", "Our list of phases has no other structure of this formula, so none was compared."], "values": {"formation_energy_eV_per_atom": -0.548, "energy_above_hull_meV_per_atom": 30, "cohesive_energy_eV_per_atom": 4.4, "band_gap_eV": 0.0, "states_at_fermi_level_per_eV_per_atom": 0.24, "unenhanced_sommerfeld_coefficient_mJ_per_K2_per_mol_of_atoms": 0.56, "density_g_per_cm3": 10.28, "volume_Å3_per_atom": 16.11, "magnetic_order": "none", "dimensions_of_bonding": 3, "is_polar": false, "nearest_neighbours_Å": {"Rh–In": 2.72, "Mg–Rh": 2.73}, "neighbours": {"Mg": "8 Rh at 2.73 Å, 2 In at 3.07 Å and 4 Mg at 3.19 Å", "Rh1": "8 In at 2.77 Å and 6 Rh (4 at 3.19 and 2 at 3.20 Å)", "Rh2": "4 In at 2.72 Å, 4 Mg at 2.73 Å and 6 Rh (1 at 3.09, 1 at 3.18 and 4 at 3.19 Å)", "Rh3": "8 In (4 at 2.76 and 4 at 2.80 Å) and 6 Rh (1 at 3.18, 4 at 3.19 and 1 at 3.20 Å)", "In1": "8 Rh (4 at 2.72 and 4 at 2.80 Å), 1 Mg at 3.07 Å and 5 In (4 at 3.19 and 1 at 3.24 Å)", "In2": "8 Rh (4 at 2.76 and 4 at 2.77 Å) and 6 In (4 at 3.19, 1 at 3.23 and 1 at 3.24 Å)"}, "lowest_mixture_of_other_formulas": [{"formula": "MgRh6In5", "space_group": "Cmmm", "share_of_atoms": 0.6, "formation_energy_eV_per_atom": -0.571, "structure_is_from": "Alexandria"}, {"formula": "MgRh4In3", "space_group": "I4/mmm", "share_of_atoms": 0.4, "formation_energy_eV_per_atom": -0.589, "structure_is_from": "Alexandria"}], "energy_above_that_mixture_meV_per_atom": 30}, "structure": {"cell": {"a": 3.189, "c": 15.844}, "sites": [["Mg", "1a", 0, 0, 0], ["Rh", "1d", 0.5, 0.5, 0.5], ["Rh", "2h", 0.5, 0.5, 0.0974], ["Rh", "2h", 0.5, 0.5, 0.2981], ["In", "2g", 0, 0, 0.1936], ["In", "2g", 0, 0, 0.3981]], "relaxed_in": "r²SCAN", "before_relaxation": {"source": "a calculated one from the Alexandria database", "space_group": "P4/mmm", "cell": {"a": 3.22, "c": 15.992}, "sites": [["Mg", "1a", 0, 0, 0], ["Rh", "1d", 0.5, 0.5, 0.5], ["Rh", "2h", 0.5, 0.5, 0.0968], ["Rh", "2h", 0.5, 0.5, 0.2979], ["In", "2g", 0, 0, 0.1934], ["In", "2g", 0, 0, 0.3981]]}}, "notes_on_the_results": {"notes": ["The relaxed crystal is itself among the listed phases, one from Alexandria.", "No lower state came from starting with parallel spins."]}, "run_times": {"relaxation_and_ground_state": ["The learned potential PET-MAD, first guess at the structure, which DFT may not use (10 atoms): 11 s on 4 vCPUs (AMD EPYC).", "r²SCAN single point, 5 runs (10 atoms): from 11 s (50 k-points, spin-polarised) to 23 s (512 k-points) on 4 vCPUs (Intel Xeon), summing to 79 s.", "r²SCAN relaxation (10 atoms, 256 k-points, 4 steps): 9 s on 16 vCPUs (AMD EPYC).", "r²SCAN single point with band energies (10 atoms, 288 k-points, bands at 162 k-points): 11 s on 16 vCPUs (AMD EPYC).", "Together these used 11 vCPU-minutes."]}}